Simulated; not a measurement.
{"formula": "Hf2Al3Si2", "space_group": "C2/m", "property": "orbital make-up of the electronic states", "method": {"name": "r²SCAN, with Löwdin's projections of the states", "program": "our DFT code", "known_error": "In our tests on 61 crystals, our DFT code and VASP agreed within 0.05 eV on a centre and 1 point on a share nine times in ten, but another choice of orbitals often changes a share by 10 to 60% of itself, and typically moves a centre by 0.1 eV, or by 0.3 for an early metal's d and 0.7 for a metal's p."}, "notes": ["Our DFT code projects the states on free atoms' orbitals, made orthogonal by Löwdin's method, and our own script averages over energy, so counts and shares are approximate.", "A shell's centre is the mean energy of the middle 80% of its filled states, over all its element's atoms, and its marks are the means around their 10% and 90% points. Its count includes its share of the bonds, so a formally empty shell has one too.", "Energies are from the Fermi level, and states are counted down to −17 eV. A shell may have gaps between its marks, so its centre is a mean and needn't be a level. Weight in a distant band can pull a mark far out, and the centre too.", "Densities of states are of both spins, and are converged to about 5%, except beside narrow peaks and in dips. Those at the Fermi level are averaged over about 0.1 eV, so beside a steep edge they take in its tail.", "The rest of the states lies in shells that aren't named, such as most elements' outer s, or in no orbital, as between the atoms. Most metals' empty p shells aren't projected on, so their neighbours' counts and shares take in part of that weight.", "These states are calculated without spin–orbit coupling, which would split Hf 5d."], "values": {"filled_shells": {"Hf 5d": {"electrons_per_atom": 3.4, "centre_eV": -3.07, "lower_mark_eV": -7.5, "upper_mark_eV": -0.6}, "Al 3p": {"electrons_per_atom": 2.1, "centre_eV": -4.85, "lower_mark_eV": -10.0, "upper_mark_eV": -1.5}, "Si 3p": {"electrons_per_atom": 2.9, "centre_eV": -4.78, "lower_mark_eV": -8.6, "upper_mark_eV": -2.0}}, "states_at_the_fermi_level_per_eV_per_atom": 0.4, "mean_states_per_eV_per_atom_in_ranges_from_the_fermi_level": {"−1.5 to 0 eV": 0.28, "−0.3 to 0 eV": 0.37, "0 to 0.3 eV": 0.49, "0 to 1.5 eV": 0.54}, "shares_at_the_fermi_level_percent": {"Hf 5d": 50, "Al 3p": 19, "Si 3p": 9, "the rest": 21}, "states_at_the_fermi_level_per_eV_per_atom_of_its_element": {"Hf 5d": 0.7, "Al 3p": 0.18, "Si 3p": 0.13}}, "structure": {"cell": {"a": 9.529, "b": 3.832, "c": 6.305, "beta": 97.31}, "sites": [["Hf", "4i", 0.3788, 0, 0.6743], ["Al", "2a", 0, 0, 0], ["Al", "4i", 0.3048, 0, 0.1322], ["Si", "4i", 0.096, 0, 0.6358]], "relaxed_in": "r²SCAN", "starting_structure": "a calculated one from the Alexandria database"}, "ground_state": {"method": "r²SCAN", "program": "our DFT code", "energy_above_hull_meV_per_atom": 76, "magnetic_order": "none"}, "notes_on_the_results": {"notes": ["Within 1.5 eV of the Fermi level the density of states, per eV and atom and averaged over about 0.1 eV, is highest (0.62) at +0.50 eV. Within 1.5 eV of the Fermi level it is lowest (0.19) at −0.55 eV."]}, "run_times": {"this_property": ["Our DFT code, r²SCAN single point with density of states (7 atoms, 600 k-points, 3,971-point k-mesh for the density of states): 35 s on 16 vCPUs (Intel Xeon)."]}}